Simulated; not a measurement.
{"formula": "LaMgAuIn", "space_group": "F-43m", "property": "Mössbauer parameters", "of": {"nucleus": "197Au"}, "method": {"name": "r²SCAN", "program": "dft", "known_error": "In our tests on ten salts, and no alloy, its splittings missed the measured ones by 0.4 mm/s on average, and by as much where they were small."}, "notes": ["The parameters are for atoms at rest. They are calculated with harder PAW data than usual. Velocities are for the γ ray of 77.3 keV.", "The line was fitted to shifts from −1.47 to +2.45 mm/s, so one outside that range may be further off.", "The values leave out spin–orbit coupling."], "structure": {"cell": {"a": 7.323}, "sites": [["La", "4a", 0, 0, 0], ["Mg", "4b", 0.5, 0.5, 0.5], ["Au", "4c", 0.25, 0.25, 0.25], ["In", "4d", 0.75, 0.75, 0.75]], "relaxed_in": "r²SCAN", "starting_structure": "a calculated one from the Alexandria database"}, "values": {"sites": {"Au": {"isomer_shift_mm_per_s": null, "quadrupole_splitting_mm_per_s": 0}}}, "ground_state": {"method": "r²SCAN", "program": "dft", "energy_above_hull_meV_per_atom": 98, "magnetic_order": "none"}, "notes_on_the_results": {"notes": ["At Au the isomer shift comes out as +4.75 mm/s.", "By Löwdin's projections, Au's d orbitals hold 9.67 electrons. These counts move charge from anions to cations, so they compare only between sites with like neighbours, and to about 0.03 electron.", "The isomer shift is against a source in Pt, from the density at the nucleus by a straight line that is fitted to the measured shifts of 12 sites. It misses those by nearly a fifth of their range, so the shift isn't given as a value."]}, "run_times": {"this_property": ["r²SCAN single point with electric field gradients, 2 runs (4 atoms, 800 eV cutoff): 42 s (16×16×16 k-mesh) and 80 s (22×22×22 k-mesh) on 4 vCPUs (AMD EPYC).", "r²SCAN single point (4 atoms, 13×13×13 k-mesh): 12 s on 4 vCPUs (AMD EPYC).", "Together these used 8.9 vCPU-minutes."]}}